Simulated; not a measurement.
{"formula": "Rb3VCl7", "space_group": "P4/mbm", "property": "refractive index and optical absorption", "method": {"name": "r²SCAN+U+rVV10 by independent particles, moved to HSE06's gap, without excitons, local fields, phonons or spin–orbit coupling", "program": "dft", "known_error": "We have no test on magnets, and in our tests on 54 other crystals with direct gaps over 1.2 eV, it missed the refractive index measured below the gap by 3% on average."}, "notes": ["HSE06 can hold up moments and open a false gap in a compound that is really a metal, as many with one d electron or a mixed valence are.", "The onsets share the error of HSE06's gap. In our tests on 44 magnetic insulators of 3d metals, HSE06 missed the measured gap, mostly an edge of absorption, by 0.7 eV on average, and was usually too wide.", "The remaining notes are on the crystal's structure and ground state.", "In our tests on five chlorides and bromides, the gap in r²SCAN with a U was up to 1.5 eV too narrow.", "r²SCAN+U+rVV10 can choose the wrong magnetic order, or give one to a crystal that really has none.", "A U can give moments to a compound with one d electron that really has none, as it does the metal SrVO₃, and VO₂, whose ions really pair."], "caution": "Some of these results are doubtful; see the notes after them.", "structure": {"cell": {"a": 9.641, "c": 6.779}, "sites": [["Rb", "2a", 0, 0, 0], ["Rb", "4h", 0.1773, 0.6773, 0.5], ["V", "2d", 0, 0.5, 0], ["Cl", "2b", 0, 0, 0.5], ["Cl", "4g", 0.17, 0.67, 0], ["Cl", "8k", 0.3811, 0.8811, 0.2411]], "relaxed_in": "r²SCAN+U+rVV10 (U = 1 eV on V)", "starting_structure": "a calculated one from the Alexandria database"}, "values": {"refractive_index_at_long_wavelengths": 1.85, "electronic_permittivity": 3.41, "refractive_index_at_589_nm": 2.01, "refractive_index_at_589_nm_by_polarisation": {"across c": 1.99, "along c": 2.04}, "birefringence_at_long_wavelengths": 0.031, "birefringence_at_589_nm": 0.057, "abbe_number": null, "onset_of_direct_absorption_at_1_per_μm_eV": 2.3, "onset_above_band_gap_eV": 0.31, "onset_of_direct_absorption_at_10_per_μm_eV": 2.78, "direct_absorption_at_589_nm_per_μm": 0.15, "efficiency_of_an_ideal_solar_cell_0.5_μm_thick_by_direct_absorption_percent": 14.9}, "ground_state": {"method": "r²SCAN+U+rVV10", "program": "dft", "energy_above_hull_meV_per_atom": 42, "magnetic_order": "ferromagnetic", "kind_of_order_is_decided_in_this_method": false}, "notes_on_the_results": {"notes": ["Every transition is moved up by 1.07 eV, which makes the least direct gap 2.01 eV, as in HSE06. That is also its band gap, to within 0.02 eV.", "The transition across r²SCAN+U+rVV10's least direct gap, at Γ, is forbidden or nearly so: its Kane energy 2|p|²/m is under 0.01 eV. No transition at that point up to 3.0 eV higher has a mean Kane energy of 1 eV.", "The polarisations' onsets lie close together: their spread, from where one reaches 1 per μm to where all do, is 0.05 eV.", "Up to 9 eV, the mean ε₂, smoothed by 0.1 eV, has 5 peaks, of which the lowest in energy and the most prominent are 1.8 at 3.0 eV, 2.4 at 3.7 eV, 2.3 at 5.5 eV and 2.0 at 7.6 eV.", "Light of 589 nm lies above the direct gap, so the index there is the real part of a complex one, which we haven't tested and which can change fast with the wavelength. The mean index rises by 0.0761 from 656 to 486 nm, for an Abbe number of 13.2, which doesn't count, since the crystal absorbs at or near those wavelengths.", "Sunlight (AM1.5G) offers 14.8 mA/cm² above the band gap of 1.99 eV, of which a film 500 nm thick on a mirror, with no reflection at its front, absorbs 9.6. With only the radiative loss of a perfect absorber with that gap, a film's efficiency would be 14.9%. That is as uncertain as the absorption near the edge.", "The shift exceeds the gap that it corrects, so the strength of the absorption near the edge is uncertain. Where that absorption is strong, the index is uncertain too, even at long wavelengths. In a magnet one shift for all transitions is crude, and those within an ion's own shell, which colour many such crystals, are missing.", "The remaining notes are on the crystal's structure and ground state.", "The magnetic order is undecided, since the lowest states are too close to rank with confidence.", "The gap depends on the order: in r²SCAN+U+rVV10 and on the same k-points, another state, with opposed spins and no net moment, has a gap that is 0.10 eV wider."]}, "run_times": {"this_property": ["HSE06 single point with band energies (22 atoms, 3×3×3 k-mesh, bands at 5 k-points, spin-polarised): 98 s on 16 vCPUs (Intel Xeon).", "r²SCAN+U+rVV10 single point with independent-particle optics (22 atoms, 72 k-points, 36-point k-mesh for the optics, 211 bands, k·p interpolation between the k-points, spin-polarised): 66 s on 16 vCPUs (Intel Xeon).", "r²SCAN+U+rVV10 single point with independent-particle optics (22 atoms, 72 k-points, 1 k-point for the optics, 45 empty bands, spin-polarised): 73 s on 16 vCPUs (Intel Xeon).", "Together these used 63 vCPU-minutes."]}}